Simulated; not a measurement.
{"formula": "Ca2InSbO6", "space_group": "P2_1/c", "property": "elastic stiffness", "method": {"name": "r²SCAN, from the stresses under strains of about 1% with the atoms relaxed, at 0 K", "program": "dft", "known_error": "In our tests of r²SCAN on semiconductors and insulators without moments, the bulk modulus was typically 6% from the measured one (167 crystals), and the shear modulus 4%, mostly too high (57)."}, "notes": ["The constants are the independent ones, in Voigt's notation, with x along a and y in the plane of a and b.", "The first three moduli are a polycrystal's, as Hill's means of Reuss's and Voigt's bounds, and they give the sound speeds and the Debye temperature. The hydrostatic bulk modulus is a single crystal's, in the limit of zero pressure. The minimum conductivity is Cahill's estimate of what vibrations alone would carry in the same solid fully disordered, at high temperature, and isn't the crystal's.", "An elastically stable crystal can still have unstable vibrations.", "The values leave out spin–orbit coupling.", "The remaining notes are on the crystal's structure and ground state.", "The gap in r²SCAN is typically 20 to 30% too narrow, by our tests."], "structure": {"cell": {"a": 5.521, "b": 5.712, "c": 9.638, "beta": 124.82}, "sites": [["Ca", "4e", 0.2336, 0.0548, 0.7485], ["In", "2a", 0, 0, 0], ["Sb", "2d", 0.5, 0, 0.5], ["O", "4e", 0.1559, 0.1899, 0.4479], ["O", "4e", 0.2557, 0.7121, 0.4407], ["O", "4e", 0.3677, 0.0422, 0.2613]], "relaxed_in": "r²SCAN", "starting_structure": "a calculated one from the Open Quantum Materials Database"}, "values": {"bulk_modulus_GPa": 158, "shear_modulus_GPa": 79.6, "young_modulus_GPa": 204, "poisson_ratio": 0.28, "elastically_stable": true, "elastic_constants_GPa": {"C11": 248, "C12": 115, "C13": 99.3, "C22": 284, "C23": 102, "C33": 257, "C44": 91.6, "C55": 73.3, "C66": 78.2, "C15": 0.4, "C25": -5.8, "C35": 9.2, "C46": -1.7}, "density_g_per_cm3": 5.49, "hydrostatic_bulk_modulus_GPa": 157, "bulk_modulus_bounds_GPa": [157, 158], "shear_modulus_bounds_GPa": [79.1, 80.1], "universal_anisotropy_index": 0.07, "bulk_over_shear_modulus": 1.98, "young_moduli_along_x_y_z_GPa": [186, 215, 202], "linear_compressibilities_along_x_y_z_per_TPa": [2.29, 1.76, 2.31], "longitudinal_sound_speed_km_per_s": 6.93, "transverse_sound_speed_km_per_s": 3.81, "mean_sound_speed_km_per_s": 4.24, "debye_temperature_K": 545, "minimum_lattice_thermal_conductivity_W_per_m_K": 1.5}, "ground_state": {"method": "r²SCAN", "program": "dft", "energy_above_hull_meV_per_atom": 0, "magnetic_order": "none"}, "run_times": {"this_property": ["r²SCAN relaxation in a fixed cell for the elastic constants, 9 runs (20 atoms, 72 k-points): from 12 s (3 steps) to 18 s (4 steps) on 16 vCPUs (AMD EPYC), summing to 2.3 min."]}}